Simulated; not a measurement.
{"formula": "Ag2SnCl4", "space_group": "I4_1/amd", "property": "band gap", "method": {"name": "HSE06, without phonons or spin–orbit coupling, but for the values that name the coupling", "program": "dft", "known_error": "In our tests on 80 compounds of Cu or Ag, HSE06 missed the measured gap by 0.35 eV on average, and was usually too narrow."}, "notes": ["HSE06's band edges were sought on its k-mesh, at points where the ground state's bands lie at or near their edges, and where its own levels pointed to a narrower gap. So a place that symmetry doesn't fix is usually taken from those bands, and is only rough.", "The change that spin–orbit coupling makes to the gap is from HSE06 made self-consistent with it.", "Coordinates of k are in the reciprocal axes of the conventional cell."], "structure": {"origin_choice": 2, "cell": {"a": 8.869, "c": 8.459}, "sites": [["Ag", "8c", 0, 0, 0], ["Sn", "4b", 0, 0.25, 0.375], ["Cl", "16h", 0, 0.0612, 0.6945]], "relaxed_in": "r²SCAN+rVV10", "starting_structure": "a calculated one from the Alexandria database"}, "values": {"band_gap_eV": 2.89, "gap_type": "indirect", "valence_top_at": "zone-boundary point k = (0.5, 0.5, 0.5)", "conduction_bottom_at": "near k = (0, 0, 0.22)", "least_direct_gap_eV": 3.41, "least_direct_gap_at": "near k = (0, 0, 0.29)", "band_gap_with_spin_orbit_eV": 2.84, "least_direct_gap_with_spin_orbit_eV": 3.36}, "ground_state": {"method": "r²SCAN+rVV10", "program": "dft", "energy_above_hull_meV_per_atom": 43, "band_gap_eV": 2.25, "band_gap_with_spin_orbit_eV": 2.2, "magnetic_order": "none"}, "run_times": {"this_property": ["HSE06 single point with band energies, 2 runs (14 atoms): 11 s (16 k-points, bands at 4 k-points) and 17 s (3×3×3 k-mesh, bands at 9 k-points) on 16 vCPUs (AMD EPYC).", "HSE06+SOC single point with band energies (14 atoms, 16 k-points, bands at 4 k-points): 83 s on 32 vCPUs (Intel Xeon).", "Together these used 52 vCPU-minutes."]}}